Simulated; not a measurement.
{"formula": "Tl2GeSe3", "space_group": "P-1", "property": "point defect", "of": {"defect": "interstitial Ge"}, "method": {"name": "r²SCAN+rVV10 supercell at one k-point, searched from several starting structures in PBEsol, corrected for its size, and set against HSE06's band edges", "program": "VASP 6.6.1, with our DFT code for the band edges and the permittivity, and pydefect 0.10.1 for the correction"}, "notes": ["Charges from +4 to 0 were calculated, in a supercell of 48 atoms whose images lie 11.2 Å apart. There, at one mean-value k-point, away from Γ, VASP relaxed 21 defect structures with PBEsol, and then, with r²SCAN+rVV10, the best at each charge that the defect held. A relaxation stops, often at its first step in the second functional, once it is predicted to gain under 4 meV more in the first or 8 meV in the second, and that gain is counted. One that runs out of steps may have up to 50 meV left. The size correction (after Kumagai and Oba) uses a static permittivity of 15 to 28 by axis.", "The remaining notes are on the crystal's structure and ground state.", "The gap in r²SCAN+rVV10 is typically 20 to 30% too narrow, by our tests."], "caution": "Some of these results are doubtful; see the notes after them.", "values": {"host_band_gap_eV": 1.6, "stable_charges": [2, 0], "further_charges_may_be_stable": true, "transition_levels": [{"charges": "+2/0", "above_valence_band_eV": null, "below_conduction_band_eV": null}], "formation_energy_with_fermi_level_at_valence_band_top_eV": {"+4": 0.44, "+3": 0.19, "+2": -0.14, "+1": 1.18, "0": null}, "formation_energy_with_fermi_level_in_mid_gap_eV": 1.46, "growth_for_these_energies": {"favours_the_defect": "most", "chemical_potentials_from_elements_at_0_K_eV": {"Ge": -0.11}, "in_equilibrium_with": ["solid Tl₂Ge₂Se₅ from the Materials Project", "solid Tl₃GeSe₃ (structure by analogy)"]}, "opposite_growth": {"chemical_potentials_from_elements_at_0_K_eV": {"Ge": -0.96}, "in_equilibrium_with": ["solid Tl₄GeSe₄ from the Materials Project", "solid Tl₂GeSe₄ (structure by analogy)"], "adds_to_formation_energy_eV": 0.84}}, "structure": {"cell": {"a": 6.893, "b": 6.885, "c": 8.728, "alpha": 91.09, "beta": 110.97, "gamma": 113.61}, "sites": [["Tl", "2i", 0.1126, 0.4422, 0.3322], ["Tl", "2i", 0.2503, 0.1778, 0.8938], ["Ge", "2i", 0.4318, 0.0483, 0.3126], ["Se", "2i", 0.2245, 0.9656, 0.4932], ["Se", "2i", 0.2357, 0.7755, 0.0794], ["Se", "2i", 0.4842, 0.6025, 0.7353]], "relaxed_in": "r²SCAN+rVV10", "starting_structure": "a calculated one from the Materials Project"}, "ground_state": {"method": "r²SCAN+rVV10", "program": "our DFT code", "energy_above_hull_meV_per_atom": 0, "magnetic_order": "none"}, "notes_on_the_results": {"notes": ["Aligned by the mean electrostatic potential, HSE06's valence-band top lies 0.14 eV below r²SCAN+rVV10's, and its conduction-band bottom 0.21 eV above r²SCAN+rVV10's, whose gap is 1.25 eV with the supercell's settings. These values leave out spin–orbit coupling, which narrows the ground state's gap by 0.04 eV. Unless it is said below, a deep level stays put while those edges move, so its depth changes by that edge's shift.", "At a charge of +2, it has 3 Se at 2.53 to 2.64 Å and 1 Tl at 2.93 Å, and one Tl atom has moved 0.8 Å away from it. At a charge of 0, it has 3 Se at 2.66 to 3.01 Å, 2 Tl at 2.91 Å and 2 Ge at 3.11 to 3.19 Å, and one Tl atom has moved 0.9 Å away from it.", "At a charge of +4 it or the atoms near it can rearrange, but the best such structure that was found misses being stable by 0.58 eV where it comes nearest: it has 3 Se at 2.42 Å and 1 Tl at 2.75 Å, and 2 Tl atoms have moved 0.6 to 0.7 Å away from it.", "From its element at 0 K, whatever else that would form, it costs 0.11 eV less.", "At a charge of 0 the defect can capture a hole from the valence-band top, which frees 1.01 eV. Its luminescence isn't settled, since its level (+1/0) turns on whether one of its orbitals moves with a band edge, which is in doubt, so these numbers are only for information. The atoms then rearrange, by 31.9 amu^½ Å in mass-weighted distance, and give 0.45 eV to phonons, so the emission peaks at 0.56 eV. Of that relaxation, 0.09 eV is the correction for the cell's size, mostly for the ions' polarisation beyond it. The motion and its forces are only those within the cell. An atom moves by 1.5 Å or more, so that distance is too long if a like site lies nearer. By the forces that set off that motion, the phonons' mean energy is 9 meV, and so the Huang–Rhys factor is 51. That makes the band 0.15 eV wide at half its height in the cold, and 0.36 eV at 300 K. The two states' parabolas cross 0.18 eV up, which is the classical barrier to capture without light. Any error in HSE06's gap passes into these energies. This capture is at the level (+1/0), 1.01 eV above the valence-band top and 0.59 eV below the conduction-band bottom. That isn't among the levels above, since the state at a charge of +1 misses being stable by 0.16 eV where it comes nearest. In that state, with one unpaired electron and 60% of the atoms' spin on two Ge and three Se, it has 3 Se at 2.46 to 2.78 Å and 1 Tl at 2.97 Å, and one Tl atom has moved 0.8 Å away from it.", "At a charge of +4, +2 and 0 at least one starting structure didn't settle, or rearranged the whole cell, and is left out. No run was made at a negative charge, since the search stops where PBEsol shows no level of the defect's own for more electrons, so such a state isn't ruled out.", "These numbers aren't settled, and are only for information. With the Fermi level at the valence-band top, the formation energy came out at 2.19 eV at a charge of 0. Counted from the valence-band top, the runs put the level (+2/0) at 1.16 eV.", "With the Fermi level less than 0.07 eV above the valence-band top its energy is below zero, so it would form until it had pushed the Fermi level back.", "The energy at a charge of 0 and the levels beside it aren't settled, since they turn on whether one of its orbitals shifts with a band edge from r²SCAN to HSE06. The size correction reaches 1.7 eV, so the energy at a charge of +4 is less sure. Each charge's spin was chosen at a k-point that splits degenerate levels, and in PBEsol unless another came close there, so a higher one may be the true one. Only its likeliest places were calculated, so a lower one may have been missed. Only the nearest neighbours are listed, so longer bonds may be left out."], "on_the_method": {"known_error": "This sort of defect wasn't checked systematically, but donors' levels deeper than 0.1 eV were 0.4 eV from measured ones on average, and anion vacancies' 0.6 eV; formation energies were 0.5 eV off for Schottky and Frenkel pairs, nearly all in halides, and a like calculation of neutral oxygen vacancies was 0.8 eV off."}}, "run_times": {"this_property": ["Our DFT code, r²SCAN single point (12 atoms, 36 k-points): 15 s on 4 vCPUs (AMD EPYC).", "Our DFT code, r²SCAN single point (12 atoms, 120 k-points): 12 s on 16 vCPUs (AMD EPYC).", "Our DFT code, r²SCAN single point with band energies, 3 runs (12 atoms, 36 k-points): from 11 s (bands at 75 k-points) to 15 s (bands at 106 k-points) on 16 vCPUs (AMD EPYC), summing to 39 s.", "Our DFT code, HSE06 single point with band energies (12 atoms, 48 k-points, bands at 5 k-points): 2.6 min on 32 vCPUs (Intel Xeon).", "Our DFT code, r²SCAN single point with band energies (12 atoms, 60 k-points, bands at 4 k-points): 34 s on 4 vCPUs (Intel Xeon).", "Our DFT code, r²SCAN DFPT Γ-point phonons, permittivity and Born charges with their ground state (12 atoms, 80 k-points, 180-point k-mesh for the density and further k-points of its own for the field's response): 2.4 min on 16 vCPUs (AMD EPYC).", "Our DFT code, r²SCAN DFPT Γ-point phonons with their ground state (12 atoms, 280 k-points): 3.2 min on 16 vCPUs (AMD EPYC).", "pydefect, finite-size charge corrections, 20 runs: 2 to 3 s each on 4 vCPUs, summing to 47 s.", "Its runs, timed or not, include those on the perfect crystal, and any on an element, but not those behind its hull of competing phases."]}}